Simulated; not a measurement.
{"formula": "Ba2SnO4", "space_group": "I4/mmm", "property": "point defect", "of": {"defect": "Cl on O's site", "site": ["O", "4e", 0, 0, 0.1552]}, "method": {"name": "r²SCAN supercell at one k-point, searched from several starting structures in PBEsol, relaxed in VASP, given its energies by single points in our DFT code, corrected for its size, and set against HSE06's band edges", "program": "VASP 6.6.1 for the supercells' structures, with our DFT code for their energies, our DFT code for the band edges and the permittivity, and pydefect 0.10.1 for the correction", "known_error": "Twenty donors' levels were 0.15 eV from measured ones on average, but the seven deeper than 0.1 eV were 0.4 off and the worst 1.4; formation energies were 0.5 eV off for Schottky and Frenkel pairs, nearly all in halides, and a like calculation of neutral oxygen vacancies was 0.8 eV off. All those tests but the oxygen vacancies' had VASP's energies for the supercells, and not our DFT code's. The cells weren't relaxed again in our DFT code, which would usually change the energies only slightly."}, "notes": ["The remaining notes are on the crystal's structure and ground state.", "The gap in r²SCAN is typically 20 to 30% too narrow, by our tests."], "caution": "Some of these results are doubtful; see the notes after them.", "structure": {"cell": {"a": 4.159, "c": 13.311}, "sites": [["Ba", "4e", 0, 0, 0.3538], ["Sn", "2a", 0, 0, 0], ["O", "4c", 0, 0.5, 0], ["O", "4e", 0, 0, 0.1552]], "relaxed_in": "r²SCAN", "starting_structure": "a measured one from the Crystallography Open Database"}, "values": {"host_band_gap_eV": 4.37, "stable_charges": [1, 0], "further_charges_may_be_stable": true, "transition_levels": [{"charges": "+1/0", "above_valence_band_eV": null, "below_conduction_band_eV": null}], "formation_energy_with_fermi_level_at_valence_band_top_eV": {"+1": -1.2, "0": null, "-1": 7.44}, "formation_energy_with_fermi_level_in_mid_gap_eV": 0.99, "growth_for_these_energies": {"favours_the_defect": "most", "chemical_potentials_from_elements_at_0_K_eV": {"Cl": -3.11, "O": -3.2}, "in_equilibrium_with": ["elemental Sn", "solid Ba₃Sn₂O₇ from the Materials Project", "solid Ba₄OCl₆ from the Materials Project"]}, "unpaired_electrons": {"+1": 0, "0": 1}}, "ground_state": {"method": "r²SCAN", "program": "our DFT code", "energy_above_hull_meV_per_atom": 0, "magnetic_order": "none"}, "notes_on_the_results": {"notes": ["Charges from +1 to −1 were calculated, in a supercell of 63 atoms whose images lie 11.1 Å apart. There, at one k-point, VASP relaxed eight defect structures with PBEsol, and then, with r²SCAN, the best at each charge that the defect held. A relaxation stops, often at its first step in the second functional, once it is predicted to gain under 4 meV more in the first or 8 meV in the second, and that gain is counted. One that runs out of steps may have up to 50 meV left. The size correction (after Kumagai and Oba) uses a static permittivity of 12.9 to 19.6 by axis. Of two sites it is on the one that is lowest at a charge of +1, by 2.11 eV in PBEsol. Its other charges were started only there, and on another site its levels may differ.", "Aligned by the mean electrostatic potential, HSE06's valence-band top lies 0.77 eV below r²SCAN's, and its conduction-band bottom 0.16 eV above r²SCAN's, whose gap is 3.44 eV with the supercell's settings. These values leave out spin–orbit coupling, which hardly changes the ground state's gap. Unless it is said below, a deep level stays put while those edges move, so its depth changes by that edge's shift.", "The formation energies and levels are from single points in our DFT code with r²SCAN, at the same k-point, on the structures that VASP relaxed: the perfect cell's and the defect's at charges of +1, 0 and −1, and also as the trapped electron distorts it. The elements' energies are our DFT code's too, as the chemical potentials are. The structures, the spins, the orbitals that decide which states count and the relaxation that follows a capture are VASP's. So are r²SCAN's own gap and band edges above.", "It isn't known whether the defect can turn negative.", "At a charge of +1, it has 1 Sn at 2.54 Å, 5 Ba at 2.78 to 3.08 Å and 4 O at 3.05 Å, where O had 1 Sn at 2.07 Å, 5 Ba at 2.64 to 2.94 Å and 4 O at 2.93 Å. At a charge of 0 the defect has the localised electron. 31% of its orbital is on one Sn. The Sn's 5 bonds to O, of 1.96 to 2.05 Å, lengthen by between 0.05 and 0.08 Å, and its bond to Cl, of 2.54 Å, lengthens by 0.11 Å.", "The following capture's numbers are only for information, and aren't settled, since the energy of one of its two charges isn't. At a charge of 0 the defect can capture a hole from the valence-band top, which frees 3.97 eV. The atoms then move, by 1.4 amu^½ Å in mass-weighted distance, and give 0.79 eV to phonons, so the emission peaks at 3.18 eV. Of that relaxation, 0.32 eV is the correction for the cell's size, mostly for the ions' polarisation beyond it. The motion and its forces are only those within the cell. By the forces that set off that motion, the phonons' mean energy is 72 meV, and so the Huang–Rhys factor is 11. That makes the band 0.56 eV wide at half its height in the cold, and 0.60 eV at 300 K. The two states' parabolas cross 3.2 eV up, which is the classical barrier to capture without light. Any error in HSE06's gap passes into these energies.", "At a charge of 0 the electron is loosely trapped. In our tests such ones came out up to 1.1 eV deeper than in HSE06, so that charge's energy and levels aren't settled.", "These numbers aren't settled, and are only for information. With the Fermi level at the valence-band top, the formation energy came out at 2.77 eV at a charge of 0. A localised carrier's energy is from an orbital of the distorted cell without it, and moves with its band edge from r²SCAN to HSE06. Counted from the valence-band top, the runs put the level (+1/0) at 3.97 eV.", "Cl₂ and O₂ are taken as no richer than at 1000 K and 1 bar, and all else is at 0 K. With the Fermi level less than 1.20 eV above the valence-band top its energy is below zero, so it would form until it had pushed the Fermi level back.", "Only the nearest neighbours are listed, so longer bonds may be left out. HSE06 often makes so wide a gap too narrow, by a few tenths of an eV or, in the widest, by over 2 eV, so levels may lie further from one edge or both than is given, and one just inside the true gap may be missed. The edges' error also passes into the formation energies of charged states, and of those with a shallow or localised carrier."]}, "run_times": {"this_property": ["Our DFT code, r²SCAN single point, 6 runs: from 4 s (7 atoms, 72 k-points) to 3.7 min (63 atoms, 1 k-point, spin-polarised) on 4 vCPUs (Intel Xeon), summing to 7.8 min.", "Our DFT code, HSE06 single point with band energies (7 atoms, 75 k-points, bands at 4 k-points): 42 s on 16 vCPUs (Intel Xeon).", "Our DFT code, r²SCAN single point with band energies, 2 runs (7 atoms, 147 k-points): 4 s (bands at 4 k-points) and 10 s (bands at 19 k-points) on 4 vCPUs (Intel Xeon).", "Our DFT code, r²SCAN DFPT Γ-point phonons, permittivity and Born charges with their ground state (7 atoms, 72 k-points, 72-point k-mesh for the field's response in a reduced basis): 4.4 min on 4 vCPUs (Intel Xeon).", "pydefect, finite-size charge corrections, 12 runs: 2 to 3 s each on 4 vCPUs (AMD EPYC), summing to 30 s.", "Its runs, timed or not, include those on the perfect crystal, and any on an element, but not those behind its hull of competing phases."]}}